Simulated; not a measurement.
{"formula": "Sc2ZnGa2", "space_group": "C2/m", "property": "plasma frequency and Fermi velocity", "method": {"name": "r²SCAN", "program": "The DFT code and BoltzTraP2 26.3.1", "known_error": "In our tests on 28 metals, its plasma frequencies missed the measured ones by 13% in the median and were mostly too high, most of all in the magnets Fe and FeSn, at 1.7 and 2.6 times the measured."}, "notes": ["BoltzTraP2 interpolated the bands from 884 irreducible k-points. The sums over the Fermi surface are at 300 K, without spin–orbit coupling. The plasma frequency is Drude's, unscreened. All electrons are taken to have one mean free path λ, which isn't calculated. Correlations that make electrons heavier are left out.", "These are the figures of the magnetic order that is given, and can change much with that order."], "caution": "The crystal's structure or ground state is in some doubt; see the notes after the results.", "values": {"plasma_frequency_eV": 2.96, "rms_fermi_velocity_1e5_m_per_s": 3.77, "resistivity_times_mean_free_path_1e-16_ohm_m2": 23.0, "lowest_plasma_frequency_eV": 2.72, "highest_plasma_frequency_eV": 3.16, "resistivity_times_mean_free_path_along_best_axis_1e-16_ohm_m2": 21.3, "resistivity_times_mean_free_path_along_worst_axis_1e-16_ohm_m2": 26.1, "spin_polarisation_of_current_percent": 14}, "structure": {"cell": {"a": 10.117, "b": 4.168, "c": 9.779, "beta": 117.11}, "sites": [["Sc", "4i", 0.0098, 0, 0.327], ["Sc", "4i", 0.1797, 0, 0.0953], ["Zn", "4i", 0.2781, 0, 0.6559], ["Ga", "4i", 0.3613, 0, 0.43], ["Ga", "4i", 0.4727, 0, 0.1156]], "relaxed_in": "r²SCAN", "starting_structure": "a calculated one from the Alexandria database"}, "ground_state": {"method": "r²SCAN", "program": "dft", "energy_above_hull_meV_per_atom": 32, "magnetic_order": "ferromagnetic", "kind_of_order_is_decided_in_this_method": false}, "notes_on_the_results": {"notes": ["The plasma frequency is 3.16 eV at 7° from [10−1], 2.98 along b and 2.72 at 5° from [101], with a root mean square of 2.96.", "The resistivity times λ is 21.3 × 10⁻¹⁶ Ω m² along [10−1], 22.1 along b and 26.1 along [101], with a harmonic mean of 23.0.", "The mean plasma frequency is 2.23 eV for the majority spin and 1.95 eV for the minority spin, which add in squares. In these sums the two spins have 0.28 and 0.15 states per eV and atom, with root-mean-square velocities of 3.54 and 4.16 × 10⁵ m/s. With one relaxation time, the current's spin polarisation is 14%, in favour of the majority spin.", "The remaining notes are on the crystal's structure and ground state.", "The magnetic order is undecided, since the lowest states are too close to rank with confidence. DFT often gives a metal weak moments that the real one lacks, so this one's may not be real."]}, "run_times": {"this_property": ["r²SCAN single point with band energies, 5 runs (10 atoms, 576 k-points, spin-polarised): from 33 s (bands at 134 k-points) to 52 s (bands at 320 k-points) on 16 vCPUs (AMD EPYC), summing to 3.7 min.", "BoltzTraP2, band interpolation and Boltzmann transport, 3 runs (10 atoms, 13 bands): from 4 s (134 irreducible k-points) to 7 s (884 irreducible k-points) on 4 vCPUs (AMD EPYC), summing to 15 s.", "Together these used 60 vCPU-minutes."]}}